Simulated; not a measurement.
{"formula": "Mn3H8C6P2O10", "space_group": "P2_1/c", "property": "a calculation that gave no result", "of": {"calculation": "magnetocrystalline anisotropy", "settings": {"functional": "r2SCAN", "self-consistent": false}}, "method": {"name": "magnetocrystalline anisotropy, for the crystal as relaxed in r²SCAN+rVV10", "program": "dft"}, "notes": ["The remaining notes are on the crystal's structure and ground state.", "Without a U, the gap in r²SCAN+rVV10 of a compound with moments on an open d shell can be several times too narrow.", "r²SCAN+rVV10 can choose the wrong magnetic order, or give one to a crystal that really has none."], "caution": "The crystal's structure or ground state is in some doubt; see the notes after the results.", "structure": {"cell": {"a": 8.133, "b": 9.31, "c": 9.141, "beta": 104.23}, "sites": [["Mn", "2a", 0, 0, 0], ["Mn", "4e", 0.0732, 0.1345, 0.6126], ["H", "4e", 0.3623, 0.7129, 0.6476], ["H", "4e", 0.3675, 0.6523, 0.8298], ["H", "4e", 0.421, 0.5903, 0.4274], ["H", "4e", 0.4356, 0.5352, 0.2493], ["C", "4e", 0.3412, 0.7464, 0.7561], ["C", "4e", 0.3577, 0.1612, 0.1327], ["C", "4e", 0.4541, 0.6282, 0.3247], ["P", "4e", 0.1207, 0.7132, 0.2301], ["O", "4e", 0.0128, 0.6512, 0.6813], ["O", "4e", 0.0719, 0.5924, 0.1113], ["O", "4e", 0.0879, 0.6724, 0.3829], ["O", "4e", 0.26, 0.0575, 0.0909], ["O", "4e", 0.3113, 0.2089, 0.6412]], "relaxed_in": "r²SCAN+rVV10", "starting_structure": "a measured one from the Crystallography Open Database"}, "ground_state": {"method": "r²SCAN+rVV10", "program": "dft", "energy_above_hull_meV_per_atom": 125, "magnetic_order": "ferrimagnetic", "kind_of_order_is_decided_in_this_method": false}, "notes_on_the_results": {"notes": ["The anisotropy is not settled, since the spins' response to spin–orbit coupling comes out unstable. An unstable response may be the method's fault, or the calculated collinear order may be no minimum.", "The remaining notes are on the crystal's structure and ground state.", "The magnetic order is undecided, since the lowest states are too close to rank with confidence.", "The gap depends on the order: in r²SCAN+rVV10 and on the same k-points, another state, with opposed spins and no net moment, has a gap that is 0.10 eV wider."]}, "run_times": {"this_calculation": ["r²SCAN single point with force-theorem magnetic anisotropy, stopped by an error, 3 runs (58 atoms, 20 k-points, spin-polarised): 2.0 to 3.7 min each on 16 vCPUs (AMD EPYC), summing to 8.4 min."]}}